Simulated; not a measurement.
{"formula": "Mg0.357Zn0.643V2O6", "space_group": "C2/m", "property": "random alloy", "of": {"alloy": "Mg1-xZnxV2O6", "x": 0.643}, "method": {"name": "r²SCAN on a special quasirandom cell of 126 atoms, at 0 K and without the entropy of mixing; the gap is HSE06's without spin–orbit coupling, self-consistent on one k-point, plus what a dense mesh adds in the end members, and with degenerate band edges averaged", "program": "The DFT code, and icet 4.0 for the arrangement", "known_error": "In our tests on 25 oxides of early transition metals to which it gave 2 to 4 eV, HSE06 missed the measured gap, mostly an edge of absorption, by 0.4 eV on average, and was usually too wide; in 15 alloys, mostly of tetrahedral semiconductors, its bowing was 0.2 eV off on average."}, "notes": ["A point with no name holds a band edge of an end member, and in the alloy may lie on a valley's slope.", "In our tests two codes' mixing energies differed by up to 1.3 meV per atom, which here would be 0.05 eV in the interaction parameter.", "The cell has only 14 shared sites, so it is a rough stand-in for a random alloy.", "The distances are means over each shared site's 6 nearest atoms.", "The formation energy is relative to hcp Mg, hcp Zn, bcc V and O₂ molecules.", "The V₂O₅ on the hull lies 12 meV per atom below a measured form, which is in space group Pmmn (COD 2020756).", "Coordinates of k are in the reciprocal axes of the conventional cell."], "caution": "Some of these results are doubtful; see the notes after them.", "values": {"band_gap_eV": 3.92, "band_gap_with_spin_orbit_eV": 3.92, "gap_type": null, "valence_top_at": "zone-boundary point k = (0.5, 0.5, −0.5)", "conduction_bottom_at": "near k = (0.53, 0.38, −0.52)", "least_direct_gap_eV": 3.96, "gaps_to_the_conduction_edge_at_other_points_eV": {"zone-boundary point k = (0.5, 0.5, 0)": 3.96, "near k = (0.47, 0.36, 0.34)": 3.96, "zone-boundary point k = (0, 0, 0.5)": 4.04, "near k = (0.83, 0, −0.24)": 4.27}, "bowing_at_this_x_eV": 0.11, "end_members_gaps_in_this_structure_eV": {"MgV2O6": 4.16, "ZnV2O6": 3.82}, "mixing_energy_meV_per_atom": 0.3, "interaction_parameter_eV_per_shared_site": 0.012, "formation_energy_eV_per_atom": -2.448, "density_g_per_cm3": 4.11, "volume_Å3_per_atom": 11.17, "volume_above_vegards_law_percent": 0.0, "mean_nearest_neighbour_distances_Å": {"Mg–O": 2.13, "Zn–O": 2.13}}, "structure": {"cell": {"a": 9.283, "b": 3.464, "c": 6.686, "beta": 110.81}, "sites": [[{"Mg": 0.357, "Zn": 0.643}, "2a", 0, 0, 0], ["V", "4i", 0.1955, 0, 0.6602], ["O", "4i", 0.0391, 0, 0.727], ["O", "4i", 0.3067, 0, 0.4338], ["O", "4i", 0.3469, 0, 0.8875]], "relaxed_in": "r²SCAN", "starting_structure": "one between the relaxed MgV2O6 and ZnV2O6, both begun in the structure of MgV2O6, which is a measured one from the Crystallography Open Database"}, "ground_state": {"method": "r²SCAN", "program": "dft", "energy_above_hull_meV_per_atom": 8}, "notes_on_the_results": {"notes": ["The direct and indirect gaps are too close to tell which is the smaller.", "Among measured and predicted phases the hull is of Zn2V2O7 (C2/c), MgV2O6 (C2/c) and V2O5 (P4/n), and lies 8 meV per atom below the end members in this structure, from which the mixing energy is taken.", "The structure is the supercell's average, in MgV2O6's symmetry, and the atoms lie up to 0.06 Å from its sites. A learned potential took the relaxation's first steps, and DFT finished it.", "The MgV₂O₆ on the hull lies 13 meV per atom below a measured form, which is in space group C2/m (COD 1522587)."]}, "run_times": {"this_property": ["r²SCAN single point, 4 runs (9 atoms): from 8 s (80 k-points, spin-polarised) to 9 s (450 k-points) on 4 vCPUs (AMD EPYC), summing to 35 s.", "r²SCAN relaxation, 3 runs (9 atoms): from 6 s (72 k-points, 6 steps) to 10 s (108 k-points, 6 steps) on 4 vCPUs (AMD EPYC), summing to 24 s.", "r²SCAN single point with band energies, 4 runs (9 atoms, 108 k-points): from 6 s (bands at 90 k-points) to 12 s (bands at 180 k-points) on 4 vCPUs (AMD EPYC), summing to 31 s.", "The learned potential PET-OMat, first guess at the structure, which DFT may not use (9 atoms): 13 s on 4 vCPUs (AMD EPYC).", "r²SCAN single point, 5 runs (9 atoms): from 7 s (112 k-points) to 15 s (480 k-points) on 4 vCPUs (AMD EPYC), summing to 50 s.", "r²SCAN relaxation, 3 runs (9 atoms): from 7 s (108 k-points, 2 steps) to 22 s (80 k-points, 15 steps) on 4 vCPUs (AMD EPYC), summing to 39 s.", "r²SCAN relaxation (126 atoms, 2×2×2 k-mesh, 7 steps): 1.8 min on 16 vCPUs (AMD EPYC).", "r²SCAN single point with band energies, 5 runs (9 atoms): from 5 s (14 k-points, bands at 7 k-points) to 14 s (108 k-points, bands at 166 k-points) on 4 vCPUs (AMD EPYC), summing to 38 s.", "r²SCAN single point with band energies (126 atoms, 1 k-point, bands at 11 k-points): 42 s on 16 vCPUs (AMD EPYC).", "The learned potential PET-MAD, relaxations of the shaken end members, with the choice of their supercell (126 atoms): 90 s on 4 vCPUs (AMD EPYC).", "HSE06 single point with band energies, 4 runs (9 atoms, bands at 7 k-points): from 12 s to 14 s (both of those: 108 k-points) on 16 vCPUs (AMD EPYC), summing to 52 s.", "icet and the learned potential PET-MAD, search for a special quasirandom structure, and its relaxation to start DFT from (126 atoms): 65 s on 4 vCPUs (AMD EPYC).", "r²SCAN+SOC single point with band energies, 2 runs (9 atoms, 14 k-points, bands at 7 k-points): 8 s each on 4 vCPUs (AMD EPYC).", "HSE06 single point with unfolded bands (126 atoms, 1 k-point, bands at 7 k-points): 57 min on 16 vCPUs (AMD EPYC).", "Together these used 17 vCPU-hours.", "Its runs, timed or not, include those on its pure end members."]}}